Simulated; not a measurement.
{"formula": "RhPdSn", "space_group": "Pnma", "property": "optical response and colour of a metal", "method": {"name": "r²SCAN", "program": "dft", "known_error": "In our tests on 21 metals, its reflectance near 633 nm missed the measured one by 4 percentage points in the median, but by 19 to 28 in copper, TiN and AuAl₂, and in an earlier test by 38 in VN."}, "notes": ["The spectrum is that of independent particles, without local fields or spin–orbit coupling. The free electrons' damping isn't calculated, but taken as 0.1 eV. The transitions between bands are smeared by 0.1 eV, and their lifetimes, which would smooth peaks and dips, are left out.", "A reflectance is a flat surface's at normal incidence, and the colour is that of its mirror reflection in daylight. They and ε are means over polarisations. The film is free-standing and has that mean ε, and the sunlight is AM1.5G. The sphere is far smaller than the wavelength, and a value for a range is a mean over photon energy.", "The lowest plasmon is taken as the first energy at which ε₁ rises through zero with an ε₂ under 2, or under 5 if that zero is sharp. The strongest peak of energy loss can lie far higher. Over 8 eV ε₁ often grazes zero, so the plasmon can be many eV wide, and another zero could have counted. Its energy hasn't been tested against measurement."], "structure": {"cell": {"a": 5.595, "b": 4.314, "c": 8.065}, "sites": [["Rh", "4c", 0.1789, 0.25, 0.0691], ["Pd", "4c", 0.039, 0.25, 0.7195], ["Sn", "4c", 0.2072, 0.25, 0.3979]], "relaxed_in": "r²SCAN", "starting_structure": "a calculated one from the Open Quantum Materials Database"}, "values": {"unscreened_plasma_energy_of_free_electrons_eV": 4.15, "least_unscreened_plasma_energy_over_polarisations_eV": 3.73, "polarisation_of_plasmon_and_onset": "along c", "lowest_plasmon_eV": 19.03, "interband_onset_eV": null, "reflectance_percent": {"450 nm": 47, "550 nm": 54, "633 nm": 55, "650 nm": 56}, "permittivity_at_633_nm": {"ε1": -3.0, "ε2": 17}, "interband_ε2": {"0.5 eV": 47, "0.75 eV": 37, "1 eV": 37, "1.25 eV": 34, "1.5 eV": 25, "2 eV": 17, "3 eV": 10, "5 eV": 8.3}, "plasmonic_quality_−ε1/ε2_at_633_nm": 0.18, "colour_CIELAB": {"L*": 78, "a*": -2, "b*": 6, "C*": 7}, "sunlight_absorbed_by_an_opaque_piece_percent": 41, "daylight_through_a_10_nm_film_percent": 28, "width_of_hyperbolic_range_eV": 0.0, "absorption_of_a_small_sphere_in_water_um2_per_um3": {"400 to 700 nm": 20, "700 to 1350 nm": 5.0}, "mean_interband_ε2_from_800_to_2500_nm": 35}, "ground_state": {"method": "r²SCAN", "program": "dft", "energy_above_hull_meV_per_atom": 0, "magnetic_order": "none"}, "notes_on_the_results": {"notes": ["The free electrons' plasma energy is 4.15 eV (3.7 along a, 3.9 along b and 4.8 along c). The plasmon is given for light polarised along c, where the crystal conducts best. That polarisation's ε₁ first rises through zero at 3.34 eV, but with an ε₂ of 7.1 that is too damped to count as a plasmon. The lowest zero that is sharp, or has little loss, is the plasmon at 19.03 eV.", "For light polarised along c, the ε₂ of the transitions between bands is already over 1 at 0.3 eV, the lowest energy that is looked at, so no onset is given. A clear window, in which it stays under 1 just above the plasmon, is looked for only where the plasmon lies under 5 eV.", "At 633 nm, depending on the polarisation, it reflects 52% along a, 52% along b and 61% along c, a contrast of 9 points.", "The absorption of a small sphere of it in water has no strong, clear peak between 0.5 and 5 eV, but rises to 47 μm² per μm³ by 5 eV. The sphere's plasmon needs ε₁ near −3.5 and a small ε₂.", "From 6.42 eV to 7.44 eV, ε₁ is negative for one polarisation and positive for another, and that is the widest of several such stretches. But to count as hyperbolic it has to be larger in size than ε₂ in both, and no such range is 0.05 eV wide. Within that stretch it comes nearest at 6.94 eV, where ε is −0.97 + 6.4i along a, 0.95 + 6.3i along b and −0.26 + 7.5i along c."]}, "run_times": {"this_property": ["r²SCAN single point with independent-particle optics (12 atoms, 320 k-points, 160-point k-mesh for the optics, 199 bands, k·p interpolation between the k-points): 4.0 min on 4 vCPUs (AMD EPYC)."]}}